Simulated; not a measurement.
{"material": "amorphous Y₀.₆Ti₀.₄O₁.₇ on 4H-SiC", "family": "amorphous insulators on GaN and silicon carbide", "design": {"channel": "4H-SiC", "host": "Y", "guest": "Ti", "share": 0.4, "nitrogen": 0}, "what": "one periodic stack of amorphous Y₀.₆Ti₀.₄O₁.₇ and 4H-SiC(0001), with two interfaces", "formula": "Ti13Y20C120H24O68Si120", "method": "Quenched from the melt with the learned potential PET-MAD, and partly relaxed in r²SCAN with the channel's inner planes held. The barriers use this stack's line-up, HSE06 edges for the channel, and dielectric-dependent PBE0 edges for the vibrating glass. The channel is two mirrored halves, whose backs are capped with hydrogen and face each other across a gap.", "check_against_measurements": {"summary": "Barriers for holes were compared with 18 photoemission values from three groups, mostly of simple oxides on GaN. A change of insulator within one group's values was 0.63 eV off, against 1.03 eV for predicting no change, but among the metal oxides alone it was hardly better than predicting no change. Barriers for electrons failed the same check (1.6 eV off, no better than no change), and oxynitrides, the interface's own dipole and the other properties are unchecked.", "properties": {"barrier for holes": {"bar": "missed, with an error in a change of 0.63 eV, where 0.5 was allowed and predicting no change gives 1.03", "least_change_taken_as_resolved": "0.65 eV"}}, "failed": {"barrier for electrons": "an error in a change of 1.63 eV, against a bar of 0.50 and 1.60 for predicting no change"}}, "known_limit": "Against 12 measured cases on GaN and SiC, ten of this method's conduction edges were within about 0.8 eV, as often high as low. MgO's was about 3 eV too low, and that of an oxide of Al and Ti 1.5 eV too high. So a change in the barrier for electrons between insulators was no better than predicting none.", "caveats": ["By our own rule, a cell is partly crystallised if its cations' strongest Bragg peak is over half a perfect crystal's. Glassy ones have 0.15 to 0.4 of it, and some lie between.", "The hybrid's gaps of these glasses can miss those of real films by about 2 eV either way. Silica's is 9.9 eV against a measured 8.9 (Afanas'ev and Stesmans, 2000), and MgO's barriers on GaN are 2.3 eV for holes and 0.1 for electrons, against a measured 1.2 and 2.8 (Supardan and colleagues, 2019)."], "quench_ps": 13.8, "partly_crystallised": false, "strongest_bragg_peak_of_the_cations": 0.225, "barriers_ev": {"electrons": -0.007, "holes": 2.34}, "r2scan_gap_at_one_k_point_ev": 1.844, "largest_force_left_ev_angstrom": 0.057, "structure_from_learned_potential": {"lattice_angstrom": [[9.228, 5.328, 0.0], [-9.228, 5.328, 0.0], [0.0, 0.0, 44.072]], "sites_fractional": [["Si", 0.001, 0.5051, 0.622], ["Si", 0.175, 0.8355, 0.6223], ["Si", 0.0004, 0.0037, 0.6202], ["Si", 0.1637, 0.3327, 0.6229], ["Si", 0.3333, 0.6627, 0.6245], ["Si", 0.333, 0.1681, 0.6229], ["Si", 0.5014, 0.4973, 0.623], ["Si", 0.6668, 0.8375, 0.6227], ["Si", 0.5024, 0.0065, 0.6222], ["Si", 0.6738, 0.3394, 0.6212], ["Si", 0.8361, 0.669, 0.6224], ["Si", 0.8347, 0.1686, 0.6215], ["C", 0.1705, 0.6671, 0.6081], ["C", 0.3363, 0.0036, 0.6076], ["C", 0.1673, 0.1695, 0.6077], ["C", 0.3333, 0.4978, 0.6088], ["C", 0.4983, 0.8345, 0.6092], ["C", 0.5026, 0.3332, 0.6079], ["C", 0.6678, 0.6694, 0.6089], ["C", 0.8327, 0.0014, 0.6072], ["C", 0.6699, 0.1699, 0.6075], ["C", 0.8366, 0.5051, 0.6068], ["C", 0.004, 0.8362, 0.6085], ["C", 0.0, 0.3362, 0.6081], ["Si", 0.1677, 0.6667, 0.5651], ["Si", 0.334, 0.0007, 0.5649], ["Si", 0.1672, 0.1676, 0.5648], ["Si", 0.333, 0.4995, 0.5655], ["Si", 0.499, 0.8331, 0.5655], ["Si", 0.5003, 0.3332, 0.565], ["Si", 0.6668, 0.6671, 0.5654], ["Si", 0.8328, 0.9999, 0.5645], ["Si", 0.6671, 0.1671, 0.5647], ["Si", 0.8339, 0.501, 0.5644], ["Si", 0.0007, 0.8336, 0.565], ["Si", 0.0001, 0.3339, 0.5649], ["C", 0.1667, 0.5, 0.5505], ["C", 0.3333, 0.8333, 0.5505], ["C", 0.1667, 1.0, 0.5505], ["C", 0.3333, 0.3333, 0.5505], ["C", 0.5, 0.6667, 0.5505], ["C", 0.5, 0.1667, 0.5505], ["C", 0.6667, 0.5, 0.5505], ["C", 0.8333, 0.8333, 0.5505], ["C", 0.6667, 1.0, 0.5505], ["C", 0.8333, 0.3333, 0.5505], ["C", 0.0, 0.6667, 0.5505], ["C", 0.0, 0.1667, 0.5505], ["Si", 0.1667, 0.5, 0.5075], ["Si", 0.3333, 0.8333, 0.5075], ["Si", 0.1667, 1.0, 0.5075], ["Si", 0.3333, 0.3333, 0.5075], ["Si", 0.5, 0.6667, 0.5075], ["Si", 0.5, 0.1667, 0.5075], ["Si", 0.6667, 0.5, 0.5075], ["Si", 0.8333, 0.8333, 0.5075], ["Si", 0.6667, 1.0, 0.5075], ["Si", 0.8333, 0.3333, 0.5075], ["Si", 0.0, 0.6667, 0.5075], ["Si", 0.0, 0.1667, 0.5075], ["C", 0.1667, 0.6667, 0.4932], ["C", 0.3333, 0.0, 0.4932], ["C", 0.1667, 0.1667, 0.4932], ["C", 0.3333, 0.5, 0.4932], ["C", 0.5, 0.8333, 0.4932], ["C", 0.5, 0.3333, 0.4932], ["C", 0.6667, 0.6667, 0.4932], ["C", 0.8333, 0.0, 0.4932], ["C", 0.6667, 0.1667, 0.4932], ["C", 0.8333, 0.5, 0.4932], ["C", 0.0, 0.8333, 0.4932], ["C", 0.0, 0.3333, 0.4932], ["Si", 0.1667, 0.6667, 0.4504], ["Si", 0.3333, 0.0, 0.4504], ["Si", 0.1667, 0.1667, 0.4504], ["Si", 0.3333, 0.5, 0.4504], ["Si", 0.5, 0.8333, 0.4504], ["Si", 0.5, 0.3333, 0.4504], ["Si", 0.6667, 0.6667, 0.4504], ["Si", 0.8333, 0.0, 0.4504], ["Si", 0.6667, 0.1667, 0.4504], ["Si", 0.8333, 0.5, 0.4504], ["Si", 0.0, 0.8333, 0.4504], ["Si", 0.0, 0.3333, 0.4504], ["C", 1.0, 0.5, 0.4363], ["C", 0.1667, 0.8333, 0.4363], ["C", 0.0, 0.0, 0.4363], ["C", 0.1667, 0.3333, 0.4363], ["C", 0.3333, 0.6667, 0.4363], ["C", 0.3333, 0.1667, 0.4363], ["C", 0.5, 0.5, 0.4363], ["C", 0.6667, 0.8333, 0.4363], ["C", 0.5, 1.0, 0.4363], ["C", 0.6667, 0.3333, 0.4363], ["C", 0.8333, 0.6667, 0.4363], ["C", 0.8333, 0.1667, 0.4363], ["Si", 1.0, 0.5, 0.3933], ["Si", 0.1667, 0.8333, 0.3933], ["Si", 0.0, 0.0, 0.3933], ["Si", 0.1667, 0.3333, 0.3933], ["Si", 0.3333, 0.6667, 0.3933], ["Si", 0.3333, 0.1667, 0.3933], ["Si", 0.5, 0.5, 0.3933], ["Si", 0.6667, 0.8333, 0.3933], ["Si", 0.5, 1.0, 0.3933], ["Si", 0.6667, 0.3333, 0.3933], ["Si", 0.8333, 0.6667, 0.3933], ["Si", 0.8333, 0.1667, 0.3933], ["C", 0.1667, 0.6667, 0.379], ["C", 0.3333, 0.0, 0.379], ["C", 0.1667, 0.1667, 0.379], ["C", 0.3333, 0.5, 0.379], ["C", 0.5, 0.8333, 0.379], ["C", 0.5, 0.3333, 0.379], ["C", 0.6667, 0.6667, 0.379], ["C", 0.8333, 0.0, 0.379], ["C", 0.6667, 0.1667, 0.379], ["C", 0.8333, 0.5, 0.379], ["C", 0.0, 0.8333, 0.379], ["C", 0.0, 0.3333, 0.379], ["H", 0.1667, 0.6667, 0.3547], ["H", 0.3333, 0.0, 0.3547], ["H", 0.1667, 0.1667, 0.3547], ["H", 0.3333, 0.5, 0.3547], ["H", 0.5, 0.8333, 0.3547], ["H", 0.5, 0.3333, 0.3547], ["H", 0.6667, 0.6667, 0.3547], ["H", 0.8333, 0.0, 0.3547], ["H", 0.6667, 0.1667, 0.3547], ["H", 0.8333, 0.5, 0.3547], ["H", 0.0, 0.8333, 0.3547], ["H", 0.0, 0.3333, 0.3547], ["Si", 0.0005, 0.5012, 0.0009], ["Si", 0.1658, 0.8333, 0.0005], ["Si", 0.0053, 0.0009, 0.9971], ["Si", 0.1666, 0.3364, 0.9996], ["Si", 0.3331, 0.6688, 0.0014], ["Si", 0.3329, 0.1703, 0.9995], ["Si", 0.5077, 0.4997, 0.0008], ["Si", 0.6681, 0.8333, 0.999], ["Si", 0.5019, 0.9992, 0.9989], ["Si", 0.6662, 0.3337, 0.9993], ["Si", 0.8357, 0.6688, 0.0002], ["Si", 0.8329, 0.1675, 0.9992], ["C", 0.1665, 0.6673, 0.015], ["C", 0.3341, 0.0011, 0.0132], ["C", 0.1659, 0.168, 0.0136], ["C", 0.3374, 0.5021, 0.0135], ["C", 0.5017, 0.8339, 0.0141], ["C", 0.5012, 0.3321, 0.0148], ["C", 0.6703, 0.6692, 0.0146], ["C", 0.8367, 0.0007, 0.0124], ["C", 0.6665, 0.1675, 0.0137], ["C", 0.8328, 0.5001, 0.0139], ["C", 0.0009, 0.8352, 0.0139], ["C", 0.9993, 0.3344, 0.0143], ["Si", 0.1666, 0.6668, 0.0576], ["Si", 0.3337, 0.0004, 0.0566], ["Si", 0.166, 0.1665, 0.0566], ["Si", 0.3342, 0.5002, 0.0569], ["Si", 0.5006, 0.8337, 0.057], ["Si", 0.5002, 0.3328, 0.0573], ["Si", 0.6675, 0.6675, 0.0572], ["Si", 0.8344, 0.0001, 0.0562], ["Si", 0.6665, 0.1669, 0.0567], ["Si", 0.8328, 0.4997, 0.0571], ["Si", 1.0, 0.8342, 0.0569], ["Si", 0.9996, 0.3332, 0.0571], ["C", 0.1667, 0.5, 0.0713], ["C", 0.3333, 0.8333, 0.0713], ["C", 0.1667, 1.0, 0.0713], ["C", 0.3333, 0.3333, 0.0713], ["C", 0.5, 0.6667, 0.0713], ["C", 0.5, 0.1667, 0.0713], ["C", 0.6667, 0.5, 0.0713], ["C", 0.8333, 0.8333, 0.0713], ["C", 0.6667, 1.0, 0.0713], ["C", 0.8333, 0.3333, 0.0713], ["C", 0.0, 0.6667, 0.0713], ["C", 0.0, 0.1667, 0.0713], ["Si", 0.1667, 0.5, 0.1143], ["Si", 0.3333, 0.8333, 0.1143], ["Si", 0.1667, 1.0, 0.1143], ["Si", 0.3333, 0.3333, 0.1143], ["Si", 0.5, 0.6667, 0.1143], ["Si", 0.5, 0.1667, 0.1143], ["Si", 0.6667, 0.5, 0.1143], ["Si", 0.8333, 0.8333, 0.1143], ["Si", 0.6667, 1.0, 0.1143], ["Si", 0.8333, 0.3333, 0.1143], ["Si", 0.0, 0.6667, 0.1143], ["Si", 0.0, 0.1667, 0.1143], ["C", 0.1667, 0.6667, 0.1286], ["C", 0.3333, 0.0, 0.1286], ["C", 0.1667, 0.1667, 0.1286], ["C", 0.3333, 0.5, 0.1286], ["C", 0.5, 0.8333, 0.1286], ["C", 0.5, 0.3333, 0.1286], ["C", 0.6667, 0.6667, 0.1286], ["C", 0.8333, 0.0, 0.1286], ["C", 0.6667, 0.1667, 0.1286], ["C", 0.8333, 0.5, 0.1286], ["C", 0.0, 0.8333, 0.1286], ["C", 0.0, 0.3333, 0.1286], ["Si", 0.1667, 0.6667, 0.1714], ["Si", 0.3333, 0.0, 0.1714], ["Si", 0.1667, 0.1667, 0.1714], ["Si", 0.3333, 0.5, 0.1714], ["Si", 0.5, 0.8333, 0.1714], ["Si", 0.5, 0.3333, 0.1714], ["Si", 0.6667, 0.6667, 0.1714], ["Si", 0.8333, 0.0, 0.1714], ["Si", 0.6667, 0.1667, 0.1714], ["Si", 0.8333, 0.5, 0.1714], ["Si", 0.0, 0.8333, 0.1714], ["Si", 0.0, 0.3333, 0.1714], ["C", 1.0, 0.5, 0.1856], ["C", 0.1667, 0.8333, 0.1856], ["C", 0.0, 0.0, 0.1856], ["C", 0.1667, 0.3333, 0.1856], ["C", 0.3333, 0.6667, 0.1856], ["C", 0.3333, 0.1667, 0.1856], ["C", 0.5, 0.5, 0.1856], ["C", 0.6667, 0.8333, 0.1856], ["C", 0.5, 1.0, 0.1856], ["C", 0.6667, 0.3333, 0.1856], ["C", 0.8333, 0.6667, 0.1856], ["C", 0.8333, 0.1667, 0.1856], ["Si", 1.0, 0.5, 0.2285], ["Si", 0.1667, 0.8333, 0.2285], ["Si", 0.0, 0.0, 0.2285], ["Si", 0.1667, 0.3333, 0.2285], ["Si", 0.3333, 0.6667, 0.2285], ["Si", 0.3333, 0.1667, 0.2285], ["Si", 0.5, 0.5, 0.2285], ["Si", 0.6667, 0.8333, 0.2285], ["Si", 0.5, 1.0, 0.2285], ["Si", 0.6667, 0.3333, 0.2285], ["Si", 0.8333, 0.6667, 0.2285], ["Si", 0.8333, 0.1667, 0.2285], ["C", 0.1667, 0.6667, 0.2428], ["C", 0.3333, 0.0, 0.2428], ["C", 0.1667, 0.1667, 0.2428], ["C", 0.3333, 0.5, 0.2428], ["C", 0.5, 0.8333, 0.2428], ["C", 0.5, 0.3333, 0.2428], ["C", 0.6667, 0.6667, 0.2428], ["C", 0.8333, 0.0, 0.2428], ["C", 0.6667, 0.1667, 0.2428], ["C", 0.8333, 0.5, 0.2428], ["C", 0.0, 0.8333, 0.2428], ["C", 0.0, 0.3333, 0.2428], ["H", 0.1667, 0.6667, 0.2671], ["H", 0.3333, 0.0, 0.2671], ["H", 0.1667, 0.1667, 0.2671], ["H", 0.3333, 0.5, 0.2671], ["H", 0.5, 0.8333, 0.2671], ["H", 0.5, 0.3333, 0.2671], ["H", 0.6667, 0.6667, 0.2671], ["H", 0.8333, 0.0, 0.2671], ["H", 0.6667, 0.1667, 0.2671], ["H", 0.8333, 0.5, 0.2671], ["H", 0.0, 0.8333, 0.2671], ["H", 0.0, 0.3333, 0.2671], ["Y", 0.2374, 0.2261, 0.7361], ["O", 0.8359, 0.1563, 0.6593], ["O", 0.696, 0.3539, 0.6583], ["O", 0.1876, 0.8372, 0.6589], ["O", 0.8386, 0.6658, 0.9624], ["O", 0.2435, 0.8604, 0.7869], ["O", 0.5056, 0.4931, 0.6597], ["Y", 0.8405, 0.2366, 0.7432], ["O", 0.6641, 0.342, 0.961], ["O", 0.997, 0.5118, 0.6592], ["O", 0.8136, 0.0533, 0.7104], ["O", 0.134, 0.5275, 0.9101], ["Y", 0.9795, 0.6389, 0.8722], ["O", 0.0329, 0.2152, 0.8255], ["Ti", 0.281, 0.0998, 0.8663], ["O", 0.4364, 0.1081, 0.845], ["Ti", 0.8625, 0.9375, 0.7395], ["O", 0.6676, 0.4468, 0.7123], ["O", 0.7282, 0.1381, 0.8311], ["O", 0.6363, 0.5482, 0.7891], ["Ti", 0.7156, 0.5225, 0.9362], ["O", 0.153, 0.817, 0.9633], ["O", 0.8406, 0.0455, 0.7712], ["Y", 0.168, 0.2257, 0.9258], ["O", 0.8236, 0.4831, 0.9096], ["O", 0.2193, 0.0488, 0.908], ["Y", 0.7175, 0.9933, 0.9248], ["O", 0.4866, 0.2778, 0.8939], ["O", 0.3296, 0.6406, 0.6618], ["Y", 0.661, 0.2718, 0.865], ["O", 0.6592, 0.8264, 0.9619], ["Y", 0.5295, 0.6553, 0.6905], ["O", 0.2459, 0.5291, 0.7915], ["Y", 0.0374, 0.857, 0.6852], ["O", 0.3678, 0.4974, 0.7281], ["O", 0.6586, 0.486, 0.8536], ["Y", 0.5088, 0.2247, 0.6895], ["O", 0.0657, 0.2858, 0.7178], ["Ti", 0.1633, 0.6539, 0.9394], ["O", 0.2887, 0.2681, 0.8593], ["Y", 0.0935, 0.6283, 0.7983], ["O", 0.3428, 0.4456, 0.9054], ["Y", 0.9109, 0.3341, 0.925], ["O", 0.9273, 0.8486, 0.7657], ["Ti", 0.906, 0.2842, 0.8244], ["O", 0.6184, 0.1232, 0.7175], ["O", 0.623, 0.5752, 0.9085], ["Y", 0.3546, 0.6837, 0.8669], ["O", 0.0067, 0.5113, 0.9631], ["O", 0.0368, 0.0316, 0.7158], ["Ti", 0.7277, 0.6299, 0.8233], ["O", 0.7223, 0.7635, 0.7238], ["O", 0.9015, 0.3984, 0.8553], ["Y", 0.6495, 0.9249, 0.8044], ["O", 0.3447, 0.1032, 0.7256], ["O", 0.9513, 0.1606, 0.9107], ["O", 0.9204, 0.377, 0.7872], ["O", 0.8254, 0.1686, 0.9625], ["Y", 0.4761, 0.6326, 0.9354], ["Ti", 0.9852, 0.153, 0.6841], ["Y", 0.4041, 0.9377, 0.7428], ["O", 0.2293, 0.6662, 0.738], ["O", 0.1425, 0.9718, 0.8426], ["O", 0.5086, 0.9986, 0.962], ["O", 0.5208, 0.0341, 0.6596], ["O", 0.1604, 0.6603, 0.8444], ["O", 0.163, 0.346, 0.9631], ["Ti", 0.3899, 0.9669, 0.8139], ["O", 0.9094, 0.4132, 0.7122], ["Ti", 0.6341, 0.9971, 0.6879], ["Ti", 0.3489, 0.6175, 0.757], ["O", 0.2076, 0.189, 0.783], ["O", 0.1343, 0.3178, 0.6608], ["Y", 0.2655, 0.3609, 0.8163], ["O", 0.3338, 0.1809, 0.9626], ["O", 0.1556, 0.7728, 0.909], ["O", 0.9437, 0.6686, 0.7141], ["O", 0.6759, 0.1655, 0.907], ["Ti", 0.0679, 0.8796, 0.9285], ["Ti", 0.8352, 0.5038, 0.6884], ["O", 0.5149, 0.8022, 0.9028], ["O", 0.0236, 0.9947, 0.9594], ["Y", 0.1437, 0.507, 0.6948], ["Y", 0.4786, 0.1456, 0.9335], ["O", 0.5004, 0.7876, 0.7677], ["O", 0.9305, 0.7972, 0.9027], ["O", 0.9955, 0.0126, 0.658], ["O", 0.6615, 0.8501, 0.6602], ["O", 0.8488, 0.669, 0.6598], ["O", 0.536, 0.5029, 0.9643], ["Y", 0.009, 0.9926, 0.807], ["Y", 0.7698, 0.6162, 0.748], ["O", 0.329, 0.1674, 0.6595], ["O", 0.4534, 0.8569, 0.8325], ["O", 0.4368, 0.5461, 0.8476], ["O", 0.9128, 0.6594, 0.8205], ["O", 0.5258, 0.0469, 0.7851], ["Ti", 0.4765, 0.4438, 0.8788], ["O", 0.3213, 0.6727, 0.9635], ["O", 0.7727, 0.827, 0.8239], ["O", 0.5002, 0.8454, 0.7075]]}, "structure_after_r2scan": {"lattice_angstrom": [[9.228, 5.328, 0.0], [-9.228, 5.328, 0.0], [0.0, 0.0, 44.072]], "sites_fractional": [["Si", 0.9984, 0.5029, 0.6215], ["Si", 0.1724, 0.8339, 0.6223], ["Si", 0.9985, 0.0009, 0.6201], ["Si", 0.1616, 0.3301, 0.6226], ["Si", 0.3303, 0.6602, 0.6242], ["Si", 0.3318, 0.1668, 0.6227], ["Si", 0.4994, 0.4961, 0.6227], ["Si", 0.6641, 0.8351, 0.6227], ["Si", 0.5004, 0.0042, 0.6219], ["Si", 0.6707, 0.3368, 0.6209], ["Si", 0.8337, 0.6665, 0.6221], ["Si", 0.8329, 0.1665, 0.6212], ["C", 0.1682, 0.6657, 0.6081], ["C", 0.3344, 0.0019, 0.6077], ["C", 0.1656, 0.1672, 0.6077], ["C", 0.3314, 0.496, 0.6086], ["C", 0.4962, 0.8325, 0.6092], ["C", 0.5007, 0.332, 0.6077], ["C", 0.6662, 0.668, 0.6089], ["C", 0.831, 0.9992, 0.6073], ["C", 0.6681, 0.1679, 0.6075], ["C", 0.834, 0.5026, 0.6067], ["C", 0.0017, 0.834, 0.6083], ["C", 0.9984, 0.3345, 0.6079], ["Si", 0.1674, 0.6664, 0.5651], ["Si", 0.3337, 0.0004, 0.5649], ["Si", 0.167, 0.1672, 0.5648], ["Si", 0.3325, 0.4989, 0.5654], ["Si", 0.4986, 0.8327, 0.5655], ["Si", 0.4999, 0.3329, 0.565], ["Si", 0.6666, 0.667, 0.5654], ["Si", 0.8324, 0.9994, 0.5645], ["Si", 0.6669, 0.1669, 0.5646], ["Si", 0.8334, 0.5006, 0.5644], ["Si", 0.0003, 0.8332, 0.565], ["Si", 0.9998, 0.3337, 0.5648], ["C", 0.1667, 0.5, 0.5505], ["C", 0.3333, 0.8333, 0.5505], ["C", 0.1667, 1.0, 0.5505], ["C", 0.3333, 0.3333, 0.5505], ["C", 0.5, 0.6667, 0.5505], ["C", 0.5, 0.1667, 0.5505], ["C", 0.6667, 0.5, 0.5505], ["C", 0.8333, 0.8333, 0.5505], ["C", 0.6667, 1.0, 0.5505], ["C", 0.8333, 0.3333, 0.5505], ["C", 0.0, 0.6667, 0.5505], ["C", 0.0, 0.1667, 0.5505], ["Si", 0.1667, 0.5, 0.5075], ["Si", 0.3333, 0.8333, 0.5075], ["Si", 0.1667, 1.0, 0.5075], ["Si", 0.3333, 0.3333, 0.5075], ["Si", 0.5, 0.6667, 0.5075], ["Si", 0.5, 0.1667, 0.5075], ["Si", 0.6667, 0.5, 0.5075], ["Si", 0.8333, 0.8333, 0.5075], ["Si", 0.6667, 1.0, 0.5075], ["Si", 0.8333, 0.3333, 0.5075], ["Si", 0.0, 0.6667, 0.5075], ["Si", 0.0, 0.1667, 0.5075], ["C", 0.1667, 0.6667, 0.4932], ["C", 0.3333, 0.0, 0.4932], ["C", 0.1667, 0.1667, 0.4932], ["C", 0.3333, 0.5, 0.4932], ["C", 0.5, 0.8333, 0.4932], ["C", 0.5, 0.3333, 0.4932], ["C", 0.6667, 0.6667, 0.4932], ["C", 0.8333, 0.0, 0.4932], ["C", 0.6667, 0.1667, 0.4932], ["C", 0.8333, 0.5, 0.4932], ["C", 0.0, 0.8333, 0.4932], ["C", 0.0, 0.3333, 0.4932], ["Si", 0.1667, 0.6667, 0.4504], ["Si", 0.3333, 0.0, 0.4504], ["Si", 0.1667, 0.1667, 0.4504], ["Si", 0.3333, 0.5, 0.4504], ["Si", 0.5, 0.8333, 0.4504], ["Si", 0.5, 0.3333, 0.4504], ["Si", 0.6667, 0.6667, 0.4504], ["Si", 0.8333, 0.0, 0.4504], ["Si", 0.6667, 0.1667, 0.4504], ["Si", 0.8333, 0.5, 0.4504], ["Si", 0.0, 0.8333, 0.4504], ["Si", 0.0, 0.3333, 0.4504], ["C", 1.0, 0.5, 0.4363], ["C", 0.1667, 0.8333, 0.4363], ["C", 0.0, 0.0, 0.4363], ["C", 0.1667, 0.3333, 0.4363], ["C", 0.3333, 0.6667, 0.4363], ["C", 0.3333, 0.1667, 0.4363], ["C", 0.5, 0.5, 0.4363], ["C", 0.6667, 0.8333, 0.4363], ["C", 0.5, 1.0, 0.4363], ["C", 0.6667, 0.3333, 0.4363], ["C", 0.8333, 0.6667, 0.4363], ["C", 0.8333, 0.1667, 0.4363], ["Si", 1.0, 0.5, 0.3933], ["Si", 0.1667, 0.8333, 0.3933], ["Si", 0.0, 0.0, 0.3933], ["Si", 0.1667, 0.3333, 0.3933], ["Si", 0.3333, 0.6667, 0.3933], ["Si", 0.3333, 0.1667, 0.3933], ["Si", 0.5, 0.5, 0.3933], ["Si", 0.6667, 0.8333, 0.3933], ["Si", 0.5, 1.0, 0.3933], ["Si", 0.6667, 0.3333, 0.3933], ["Si", 0.8333, 0.6667, 0.3933], ["Si", 0.8333, 0.1667, 0.3933], ["C", 0.1667, 0.6667, 0.379], ["C", 0.3333, 0.0, 0.379], ["C", 0.1667, 0.1667, 0.379], ["C", 0.3333, 0.5, 0.379], ["C", 0.5, 0.8333, 0.379], ["C", 0.5, 0.3333, 0.379], ["C", 0.6667, 0.6667, 0.379], ["C", 0.8333, 0.0, 0.379], ["C", 0.6667, 0.1667, 0.379], ["C", 0.8333, 0.5, 0.379], ["C", 0.0, 0.8333, 0.379], ["C", 0.0, 0.3333, 0.379], ["H", 0.1667, 0.6667, 0.3547], ["H", 0.3333, 0.0, 0.3547], ["H", 0.1667, 0.1667, 0.3547], ["H", 0.3333, 0.5, 0.3547], ["H", 0.5, 0.8333, 0.3547], ["H", 0.5, 0.3333, 0.3547], ["H", 0.6667, 0.6667, 0.3547], ["H", 0.8333, 0.0, 0.3547], ["H", 0.6667, 0.1667, 0.3547], ["H", 0.8333, 0.5, 0.3547], ["H", 0.0, 0.8333, 0.3547], ["H", 0.0, 0.3333, 0.3547], ["Si", 0.9991, 0.4994, 0.0012], ["Si", 0.1653, 0.8322, 0.0004], ["Si", 0.0031, 0.9987, 0.9971], ["Si", 0.1652, 0.3345, 0.9995], ["Si", 0.3318, 0.6675, 0.0014], ["Si", 0.3312, 0.1684, 0.9994], ["Si", 0.5064, 0.4977, 0.0009], ["Si", 0.6655, 0.8303, 0.9989], ["Si", 0.5011, 0.9975, 0.9991], ["Si", 0.6645, 0.3315, 0.9997], ["Si", 0.8343, 0.667, 1.0], ["Si", 0.8313, 0.1654, 0.9994], ["C", 0.1653, 0.666, 0.015], ["C", 0.3334, 1.0, 0.0131], ["C", 0.1646, 0.1665, 0.0134], ["C", 0.3363, 0.5005, 0.0133], ["C", 0.5003, 0.8323, 0.0142], ["C", 0.4995, 0.3302, 0.0148], ["C", 0.6692, 0.6674, 0.0144], ["C", 0.8345, 0.9984, 0.0122], ["C", 0.6656, 0.166, 0.0139], ["C", 0.8317, 0.4988, 0.0138], ["C", 0.9998, 0.8333, 0.0137], ["C", 0.9983, 0.3327, 0.0142], ["Si", 0.1664, 0.6666, 0.0576], ["Si", 0.3335, 0.0001, 0.0565], ["Si", 0.1657, 0.1662, 0.0565], ["Si", 0.3341, 0.5, 0.0568], ["Si", 0.5003, 0.8333, 0.057], ["Si", 0.4998, 0.3323, 0.0573], ["Si", 0.6674, 0.6672, 0.0571], ["Si", 0.8339, 0.9995, 0.0561], ["Si", 0.6662, 0.1666, 0.0568], ["Si", 0.8326, 0.4994, 0.0571], ["Si", 0.9996, 0.8337, 0.0568], ["Si", 0.9994, 0.3328, 0.057], ["C", 0.1667, 0.5, 0.0713], ["C", 0.3333, 0.8333, 0.0713], ["C", 0.1667, 1.0, 0.0713], ["C", 0.3333, 0.3333, 0.0713], ["C", 0.5, 0.6667, 0.0713], ["C", 0.5, 0.1667, 0.0713], ["C", 0.6667, 0.5, 0.0713], ["C", 0.8333, 0.8333, 0.0713], ["C", 0.6667, 1.0, 0.0713], ["C", 0.8333, 0.3333, 0.0713], ["C", 0.0, 0.6667, 0.0713], ["C", 0.0, 0.1667, 0.0713], ["Si", 0.1667, 0.5, 0.1143], ["Si", 0.3333, 0.8333, 0.1143], ["Si", 0.1667, 1.0, 0.1143], ["Si", 0.3333, 0.3333, 0.1143], ["Si", 0.5, 0.6667, 0.1143], ["Si", 0.5, 0.1667, 0.1143], ["Si", 0.6667, 0.5, 0.1143], ["Si", 0.8333, 0.8333, 0.1143], ["Si", 0.6667, 1.0, 0.1143], ["Si", 0.8333, 0.3333, 0.1143], ["Si", 0.0, 0.6667, 0.1143], ["Si", 0.0, 0.1667, 0.1143], ["C", 0.1667, 0.6667, 0.1286], ["C", 0.3333, 0.0, 0.1286], ["C", 0.1667, 0.1667, 0.1286], ["C", 0.3333, 0.5, 0.1286], ["C", 0.5, 0.8333, 0.1286], ["C", 0.5, 0.3333, 0.1286], ["C", 0.6667, 0.6667, 0.1286], ["C", 0.8333, 0.0, 0.1286], ["C", 0.6667, 0.1667, 0.1286], ["C", 0.8333, 0.5, 0.1286], ["C", 0.0, 0.8333, 0.1286], ["C", 0.0, 0.3333, 0.1286], ["Si", 0.1667, 0.6667, 0.1714], ["Si", 0.3333, 0.0, 0.1714], ["Si", 0.1667, 0.1667, 0.1714], ["Si", 0.3333, 0.5, 0.1714], ["Si", 0.5, 0.8333, 0.1714], ["Si", 0.5, 0.3333, 0.1714], ["Si", 0.6667, 0.6667, 0.1714], ["Si", 0.8333, 0.0, 0.1714], ["Si", 0.6667, 0.1667, 0.1714], ["Si", 0.8333, 0.5, 0.1714], ["Si", 0.0, 0.8333, 0.1714], ["Si", 0.0, 0.3333, 0.1714], ["C", 1.0, 0.5, 0.1856], ["C", 0.1667, 0.8333, 0.1856], ["C", 0.0, 0.0, 0.1856], ["C", 0.1667, 0.3333, 0.1856], ["C", 0.3333, 0.6667, 0.1856], ["C", 0.3333, 0.1667, 0.1856], ["C", 0.5, 0.5, 0.1856], ["C", 0.6667, 0.8333, 0.1856], ["C", 0.5, 1.0, 0.1856], ["C", 0.6667, 0.3333, 0.1856], ["C", 0.8333, 0.6667, 0.1856], ["C", 0.8333, 0.1667, 0.1856], ["Si", 1.0, 0.5, 0.2285], ["Si", 0.1667, 0.8333, 0.2285], ["Si", 0.0, 0.0, 0.2285], ["Si", 0.1667, 0.3333, 0.2285], ["Si", 0.3333, 0.6667, 0.2285], ["Si", 0.3333, 0.1667, 0.2285], ["Si", 0.5, 0.5, 0.2285], ["Si", 0.6667, 0.8333, 0.2285], ["Si", 0.5, 1.0, 0.2285], ["Si", 0.6667, 0.3333, 0.2285], ["Si", 0.8333, 0.6667, 0.2285], ["Si", 0.8333, 0.1667, 0.2285], ["C", 0.1667, 0.6667, 0.2428], ["C", 0.3333, 0.0, 0.2428], ["C", 0.1667, 0.1667, 0.2428], ["C", 0.3333, 0.5, 0.2428], ["C", 0.5, 0.8333, 0.2428], ["C", 0.5, 0.3333, 0.2428], ["C", 0.6667, 0.6667, 0.2428], ["C", 0.8333, 0.0, 0.2428], ["C", 0.6667, 0.1667, 0.2428], ["C", 0.8333, 0.5, 0.2428], ["C", 0.0, 0.8333, 0.2428], ["C", 0.0, 0.3333, 0.2428], ["H", 0.1667, 0.6667, 0.2671], ["H", 0.3333, 0.0, 0.2671], ["H", 0.1667, 0.1667, 0.2671], ["H", 0.3333, 0.5, 0.2671], ["H", 0.5, 0.8333, 0.2671], ["H", 0.5, 0.3333, 0.2671], ["H", 0.6667, 0.6667, 0.2671], ["H", 0.8333, 0.0, 0.2671], ["H", 0.6667, 0.1667, 0.2671], ["H", 0.8333, 0.5, 0.2671], ["H", 0.0, 0.8333, 0.2671], ["H", 0.0, 0.3333, 0.2671], ["Y", 0.2293, 0.2159, 0.7354], ["O", 0.8338, 0.1534, 0.6591], ["O", 0.6887, 0.3482, 0.6581], ["O", 0.1815, 0.8349, 0.6589], ["O", 0.837, 0.6629, 0.9619], ["O", 0.2242, 0.8306, 0.7863], ["O", 0.5034, 0.4934, 0.6593], ["Y", 0.836, 0.2287, 0.7419], ["O", 0.6606, 0.3369, 0.9612], ["O", 0.9916, 0.5082, 0.6588], ["O", 0.8067, 0.0431, 0.7097], ["O", 0.1378, 0.5269, 0.9103], ["Y", 0.9628, 0.6291, 0.8727], ["O", 0.0238, 0.2028, 0.8258], ["Ti", 0.2807, 0.0898, 0.8661], ["O", 0.4344, 0.0822, 0.8494], ["Ti", 0.8525, 0.9283, 0.7397], ["O", 0.66, 0.438, 0.7121], ["O", 0.7168, 0.123, 0.8313], ["O", 0.6293, 0.5387, 0.789], ["Ti", 0.7081, 0.5159, 0.9368], ["O", 0.1546, 0.8166, 0.9631], ["O", 0.8258, 0.0329, 0.771], ["Y", 0.1623, 0.2158, 0.9267], ["O", 0.8156, 0.4736, 0.9097], ["O", 0.2063, 0.0381, 0.9069], ["Y", 0.7101, 0.9872, 0.9257], ["O", 0.4784, 0.2671, 0.8938], ["O", 0.3235, 0.6351, 0.6614], ["Y", 0.6548, 0.2601, 0.8653], ["O", 0.6532, 0.8184, 0.9617], ["Y", 0.5196, 0.6485, 0.6905], ["O", 0.2292, 0.5141, 0.7911], ["Y", 0.0316, 0.8503, 0.6858], ["O", 0.3613, 0.4865, 0.7288], ["O", 0.6504, 0.4751, 0.8534], ["Y", 0.5038, 0.214, 0.6897], ["O", 0.0583, 0.2776, 0.7175], ["Ti", 0.1595, 0.6503, 0.9401], ["O", 0.2934, 0.2585, 0.8566], ["Y", 0.0753, 0.6082, 0.8008], ["O", 0.3354, 0.435, 0.9047], ["Y", 0.9093, 0.3285, 0.9258], ["O", 0.9187, 0.8386, 0.7656], ["Ti", 0.8932, 0.2681, 0.8236], ["O", 0.6125, 0.1142, 0.7182], ["O", 0.6153, 0.5651, 0.9083], ["Y", 0.3387, 0.6652, 0.8686], ["O", 0.0042, 0.508, 0.9632], ["O", 0.0281, 0.0231, 0.7161], ["Ti", 0.716, 0.621, 0.8234], ["O", 0.7135, 0.7545, 0.7237], ["O", 0.8932, 0.3901, 0.8529], ["Y", 0.6307, 0.9119, 0.8046], ["O", 0.3339, 0.089, 0.7255], ["O", 0.9471, 0.1555, 0.9107], ["O", 0.9057, 0.3614, 0.7868], ["O", 0.823, 0.1652, 0.9626], ["Y", 0.4672, 0.6224, 0.9355], ["Ti", 0.979, 0.1459, 0.6834], ["Y", 0.3902, 0.9236, 0.744], ["O", 0.2226, 0.6546, 0.7356], ["O", 0.16, 0.966, 0.8379], ["O", 0.5087, 0.9963, 0.962], ["O", 0.5175, 0.0292, 0.6595], ["O", 0.1484, 0.6539, 0.8462], ["O", 0.1609, 0.3432, 0.9629], ["Ti", 0.3587, 0.9392, 0.8162], ["O", 0.9007, 0.4039, 0.7111], ["Ti", 0.6262, 0.9881, 0.688], ["Ti", 0.3347, 0.6044, 0.7566], ["O", 0.1923, 0.1756, 0.7821], ["O", 0.1303, 0.3117, 0.6605], ["Y", 0.2535, 0.3475, 0.8153], ["O", 0.331, 0.177, 0.9624], ["O", 0.1348, 0.7594, 0.9093], ["O", 0.935, 0.6595, 0.7141], ["O", 0.674, 0.1614, 0.9075], ["Ti", 0.0564, 0.8705, 0.9281], ["Ti", 0.8279, 0.4975, 0.6876], ["O", 0.5028, 0.7919, 0.9032], ["O", 0.0195, 0.9914, 0.9593], ["Y", 0.1349, 0.498, 0.6935], ["Y", 0.4767, 0.1417, 0.934], ["O", 0.4863, 0.775, 0.7675], ["O", 0.9199, 0.7945, 0.9016], ["O", 0.9928, 0.007, 0.658], ["O", 0.6548, 0.8445, 0.6604], ["O", 0.8449, 0.6646, 0.6597], ["O", 0.5339, 0.4988, 0.9642], ["Y", 0.9984, 0.9788, 0.8067], ["Y", 0.7604, 0.6058, 0.7474], ["O", 0.3292, 0.167, 0.6594], ["O", 0.4319, 0.8322, 0.8321], ["O", 0.4271, 0.5354, 0.8474], ["O", 0.9026, 0.6547, 0.8214], ["O", 0.4968, 0.0281, 0.788], ["Ti", 0.4698, 0.4337, 0.8781], ["O", 0.3187, 0.6696, 0.9635], ["O", 0.7602, 0.8172, 0.8234], ["O", 0.4908, 0.8377, 0.7075]]}, "definitions": "The barrier for holes is the channel's valence edge less the insulator's, and that for electrons is the insulator's conduction edge less the channel's. By our own rule, the glass's valence edge passes over one filled level for every 20 anions, which in oxides usually puts it 0.2 to 0.7 eV under the highest, and with nitrogen can put it further. Its conduction edge passes over up to as many empty levels that are spread over fewer than ten atoms.", "run_times": ["r²SCAN and HSE06 on the channel's crystal (8 atoms): 8 s on 16 vCPUs (Intel Xeon).", "melt, quench and vibrations of the glass with PET-MAD, 6 runs (100 atoms): 2,021 to 2,573 s each on 4 vCPUs (AMD EPYC).", "r²SCAN relaxation of the glass in the DFT code, 6 runs (100 atoms): 117 to 569 s each on 16 vCPUs (AMD EPYC, Intel Xeon).", "levels of the glass in the DFT code, once with HSE06 and twice with dielectric-dependent PBE0, 6 runs (100 atoms): 233 to 410 s each on 16 vCPUs (AMD EPYC, Intel Xeon).", "melt and quench of the insulator on the channel with PET-MAD, 10 runs (269 atoms): 490 to 1,411 s each on 16 vCPUs (AMD EPYC, Intel Xeon).", "r²SCAN relaxation of the stack in the DFT code, 10 runs (365 atoms): 255 to 1,136 s each on 16 vCPUs (Intel Xeon)."]}